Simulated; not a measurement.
{"formula": "ZrI2", "space_group": "P2_1/m", "property": "refractive index and optical absorption", "method": {"name": "r²SCAN+rVV10 by independent particles, moved to HSE06's gap, without excitons, local fields, phonons or spin–orbit coupling", "program": "dft", "known_error": "In our tests on 54 crystals with direct gaps over 1.2 eV, it missed the refractive index measured below the gap by 3% on average, while Abbe numbers were about a quarter too high, and absorption near the edge was often only half the measured."}, "notes": ["Local fields would lower the index and the absorption most for light polarised perpendicular to its layers. In our tests on four layered semiconductors, that index less the one within the layers was 0.2 to 0.6 too high, so a large birefringence may be half the real one, and a small one many times too small or of the wrong sign. If p, d or f levels of I form a band edge, spin–orbit coupling mixes them, which can brighten a weak or forbidden transition, though not one that parity forbids, and can shrink the spread between polarisations.", "Coordinates of k are in the reciprocal axes of the conventional cell."], "caution": "Some of these results are doubtful; see the notes after them.", "structure": {"cell": {"a": 6.863, "b": 3.75, "c": 15.07, "beta": 95.69}, "sites": [["Zr", "2e", 0.1866, 0.25, 0.497], ["Zr", "2e", 0.6877, 0.25, 0.0034], ["I", "2e", 0.1032, 0.25, 0.1092], ["I", "2e", 0.3877, 0.25, 0.8533], ["I", "2e", 0.5547, 0.25, 0.3908], ["I", "2e", 0.9494, 0.25, 0.6466]], "relaxed_in": "r²SCAN+rVV10", "starting_structure": "a measured one from the Crystallography Open Database"}, "values": {"refractive_index_at_long_wavelengths": 3.42, "electronic_permittivity": 11.7, "refractive_index_at_589_nm": 3.05, "refractive_index_at_589_nm_by_polarisation": {"along b": 2.75, "at 3° from c": 2.77, "nearly perpendicular to the bc plane": 3.66}, "birefringence_at_long_wavelengths": 1.816, "birefringence_at_589_nm": 0.911, "abbe_number": null, "onset_of_direct_absorption_at_1_per_μm_eV": 0.85, "onset_above_band_gap_eV": 0.2, "onset_of_direct_absorption_at_10_per_μm_eV": 0.98, "direct_absorption_at_589_nm_per_μm": 14, "efficiency_of_an_ideal_solar_cell_0.5_μm_thick_by_direct_absorption_percent": 19.0}, "ground_state": {"method": "r²SCAN+rVV10", "program": "dft", "energy_above_hull_meV_per_atom": 0, "magnetic_order": "none"}, "notes_on_the_results": {"notes": ["Every transition is moved up by 0.35 eV, which makes the least direct gap 0.74 eV, as in HSE06. The band gap in HSE06 is 0.65 eV, and without phonons nothing is absorbed between the two.", "The transition across r²SCAN+rVV10's least direct gap, at a point near k = (0, 0.15, 0), is weak: its Kane energy 2|p|²/m is 0.05 eV, as a mean over polarisations. The first transition at that point whose mean Kane energy is 1 eV or more lies 0.56 eV higher.", "Some polarisation reaches 1 per μm at 0.75 eV, and at 0.89 eV all of them do, a spread of 0.14 eV. The first polarisation lies perpendicular to the bc plane and the last at 23° from c, 68° apart.", "Up to 8 eV, the mean ε₂, smoothed, has peaks of 14 at 1.2 eV, 6.7 at 2.3 eV, 7.1 at 2.9 eV and 9.5 at 6.0 eV.", "Light of 589 nm lies above the direct gap, so the index there is the real part of a complex one, which we haven't tested and which can change fast with the wavelength. The mean index doesn't rise from 656 nm to 486, where it is 2.80 and 2.67, so it has no Abbe number.", "Sunlight (AM1.5G) offers 61.1 mA/cm² above the band gap of 0.65 eV, of which a film 500 nm thick on a mirror, with no reflection at its front, absorbs 54.5 by direct transitions. With only the radiative loss of a perfect absorber with that gap, a film's efficiency would be 19.0%.", "Where absorption is strong near so narrow a direct gap, a small error in that gap changes the index greatly, even at long wavelengths. So the index, the permittivity and any birefringence may be far off.", "The onsets share the error of HSE06's gap. In our tests on 27 semiconductors to which it gave under 1 eV, HSE06 missed the measured gap by 0.2 eV on average.", "The remaining notes are on the crystal's structure and ground state.", "In r²SCAN+rVV10, a gap as narrow as this crystal's is often half the real one, or less."]}, "run_times": {"this_property": ["HSE06 single point with band energies, 3 runs (12 atoms, 40 k-points): from 45 s (bands at 8 k-points) to 46 s (bands at 9 k-points) on 32 vCPUs (AMD EPYC), summing to 2.3 min.", "r²SCAN+rVV10 single point with independent-particle optics, 2 runs (12 atoms, 80 k-points): 23 s (1 k-point for the optics, 37 empty bands) and 7.5 min (87 empty bands) on 16 vCPUs (AMD EPYC).", "Together these used 3.3 vCPU-hours."]}}